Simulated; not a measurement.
{"formula": "La2MnN3", "space_group": "Immm", "property": "lattice thermal conductivity", "of": {"temperature_K": 300}, "method": {"name": "the phonons' Boltzmann equation with three-phonon, four-phonon and isotope scattering but none by spins, and wave-like tunnelling between branches, on forces from r²SCAN", "program": "The DFT code, phono3py 4.13 and FourPhonon 1.3, with our own scripts for the force constants", "known_error": "In our test of r²SCAN near 300 K on 44 crystals that are bonded in three dimensions, it lay typically 13% above single crystals' measured values and 50% above polycrystals', and one in ten was off by a factor of 2. None of those was a metal or a magnet, or held hydrogen."}, "notes": ["The crystal is taken as perfectly ordered, and any mixing of its elements on one kind of site, as in a solid solution, would usually lower the conductivity, and greatly if their masses differ widely.", "The conductivity is a mean over directions, for the perfect lattice as it is at 0 K, whether or not that survives to this temperature.", "The force constants were fitted to the forces in 76 randomly displaced supercells, without the long-range forces of Born charges, for which the crystal's gap in r²SCAN is too narrow.", "The strongest bonds set the cubic forces' share, which says little of a loosely held atom.", "The carriers' medians are weighted by the heat that each mode carries, and that of the free path needn't be the product of the other two. These medians follow whichever modes still carry the heat, so more scattering can raise them.", "Branches are counted from the lowest at each wavevector.", "The phonons' mesh has 1,950 wavevectors, and a listed mode's share of the heat is that of all its equivalent wavevectors together. The modes nearest Γ also stand for the longer waves that the mesh misses, so their shares, and those of the lowest frequencies, depend on the mesh.", "Tunnelling between branches is in the conductivity, and is left out of the shares of the heat and of the medians.", "The heat capacity and the diffusivity too are the vibrations' alone.", "Wavevectors q are in the reciprocal axes of the conventional cell.", "The remaining notes are on the crystal's structure and ground state.", "r²SCAN can choose the wrong magnetic order, or give one to a crystal that really has none."], "caution": "The crystal's structure or ground state is in some doubt; see the notes after the results.", "structure": {"cell": {"a": 3.624, "b": 3.911, "c": 12.909}, "sites": [["La", "4i", 0, 0, 0.3507], ["Mn", "2a", 0, 0, 0], ["N", "2d", 0.5, 0, 0.5], ["N", "4i", 0, 0, 0.1571]], "relaxed_in": "r²SCAN", "starting_structure": "a guess, made by putting other elements into another crystal's structure, and relaxing or resizing it with learned potentials"}, "values": {"conductivity_W_per_m_K": 9.9, "conductivity_by_axis_W_per_m_K": {"a": 9.2, "b": 12, "c": 8.7}, "isotopically_pure_conductivity_W_per_m_K": 9.9, "conductivity_in_100_nm_grains_W_per_m_K": 7.0, "conductivity_by_axis_within_one_100_nm_grain_W_per_m_K": {"a": 7.2, "b": 8.4, "c": 5.3}, "frequency_below_which_heat_is_carried_in_100_nm_grains_cm-1": {"50%": 114, "90%": 319}, "percent_of_heat_by_the_lowest_three_branches_in_100_nm_grains": 51, "lattice_thermal_diffusivity_mm2_per_s": 4.3, "isochoric_heat_capacity_MJ_per_m3_K": 2.29, "heat_carriers": {"median_free_path_nm": 23, "median_speed_km_per_s": 3.1, "median_lifetime_ps": 8.3, "percent_of_heat_capacity_that_carries_half_the_heat": 2.6}, "frequency_below_which_heat_is_carried_cm-1": {"50%": 88, "90%": 277}, "percent_of_heat_by_frequency_cm-1": {"0 to 50": 25, "50 to 100": 32, "100 to 150": 18, "150 to 200": 7, "200 to 250": 5, "250 to 300": 4, "300 to 350": 3, "350 to 400": 1, "over 400": 4}, "percent_of_heat_by_branch": {"1": 18, "2": 27, "3": 19, "4": 5, "5": 7, "6": 3, "7 to 18": 21}, "modes_that_carry_the_most_heat": [{"branch": 2, "at": "q = (0, 0, 1/5)", "equivalent_wavevectors": 2, "frequency_cm-1": 20, "speed_km_per_s": 3.9, "lifetime_ps": 300, "percent_of_heat": 3.4}, {"branch": 2, "at": "q = (0, 1/13, 0)", "equivalent_wavevectors": 2, "frequency_cm-1": 26, "speed_km_per_s": 4.0, "lifetime_ps": 170, "percent_of_heat": 2.8}, {"branch": 3, "at": "q = (0, 1/13, 1/5)", "equivalent_wavevectors": 4, "frequency_cm-1": 54, "speed_km_per_s": 6.2, "lifetime_ps": 39, "percent_of_heat": 2.4}, {"branch": 3, "at": "q = (0, 0, 1/5)", "equivalent_wavevectors": 2, "frequency_cm-1": 32, "speed_km_per_s": 6.1, "lifetime_ps": 53, "percent_of_heat": 1.4}, {"branch": 3, "at": "q = (1/15, 1/13, 1/5)", "equivalent_wavevectors": 8, "frequency_cm-1": 61, "speed_km_per_s": 5.6, "lifetime_ps": 15, "percent_of_heat": 1.3}, {"branch": 3, "at": "q = (1/15, 0, 0)", "equivalent_wavevectors": 2, "frequency_cm-1": 32, "speed_km_per_s": 5.0, "lifetime_ps": 48, "percent_of_heat": 1.2}, {"branch": 3, "at": "q = (0, 1/13, 0)", "equivalent_wavevectors": 2, "frequency_cm-1": 41, "speed_km_per_s": 6.0, "lifetime_ps": 28, "percent_of_heat": 1.1}, {"branch": 2, "at": "q = (1/15, 1/13, 0)", "equivalent_wavevectors": 4, "frequency_cm-1": 32, "speed_km_per_s": 3.6, "lifetime_ps": 48, "percent_of_heat": 1.0}], "heat_capacity_weighted_anharmonic_linewidth_percent_of_frequency": 1.7, "cubic_forces_at_classical_thermal_displacements_percent_of_harmonic": 13, "four_phonon_percent_of_heat_carrying_phonons_scattering": 4, "tunnelling_percent_of_conductivity": 2}, "ground_state": {"method": "r²SCAN", "program": "dft", "energy_above_hull_meV_per_atom": 0, "magnetic_order": "antiferromagnetic"}, "notes_on_the_results": {"notes": ["The forces are those of the antiferromagnetic state that was calculated, at 0 K. Its spins then have less symmetry than the crystal, so the fit averages the force constants over their domains, and misses the harmonic forces by 1.7%. Heat that the spins carry is left out, and so is their scattering of phonons. That scattering would lower the lattice's part, above all where the spins are disordered. In our test at 300 K, MnF₂, MnO and MnTe, and NiO and Fe₂O₃ with a U, came out at 0.7 to 1.4 times their measured conductivities, but Cr₂O₃ at 3.4 times.", "The conductivity would be 5% higher without four-phonon scattering, and 3% lower in the relaxation-time approximation.", "Our own correction for the longest sound waves, which phono3py's mesh samples poorly, gives 9% of the conductivity.", "The grains' walls are taken to scatter every phonon. The conductivity in grains includes 0.23 W/(m K) of tunnelling, which was calculated again with the walls' scattering added to the modes' widths. The values by axis within one grain include tunnelling.", "By the fitted force constants, the lowest optical mode at Γ is 103 cm⁻¹, moving the atoms mostly along a, with 96% of its kinetic energy on La; and the lowest mode of the waves that double the cell, at the zone-boundary point q = (0, 0, 1), is 77 cm⁻¹, moving the atoms mostly along a, with 95% of its kinetic energy on La. A mode can be low because its atoms are heavy, so these shares needn't show which atom is held most loosely.", "A separate calculation of its harmonic spectrum, by frozen waves, found no imaginary mode at its own wavevectors.", "The remaining notes are on the crystal's structure and ground state.", "Calculated moments can open a gap as narrow as this crystal's in one that is really a metal, as r²SCAN's do in TaSe₂, though a real gap may also be wider."]}, "run_times": {"this_property": ["Drawing of randomly displaced supercells: 2 s on 4 vCPUs (AMD EPYC).", "r²SCAN single point, 80 runs (spin-polarised): from 29 s (36 atoms, 30 k-points) to 2.4 min (60 atoms, 45 k-points) on 16 vCPUs, summing to 80 min.", "phono3py and FourPhonon, phonon Boltzmann transport with three-phonon scattering and randomly sampled four-phonon processes, after a fit of force constants to given forces (6 atoms, 1,950 three-phonon q-points): 4.1 min on 16 vCPUs (Intel Xeon).", "Together these used 22 vCPU-hours."]}}